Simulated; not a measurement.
{"step": "Me-amd* + CH3OH* → HMe-amd* + CH3O*", "abbreviations": {"HMe-amd": "N,N'-dimethylacetamidine, C4H10N2", "Me-amd": "N,N'-dimethylacetamidinate, C4H9N2"}, "face": "Ru(0001)", "about": "Part of a network of reactions for the thermal atomic layer deposition of Ru on itself. The slab was cut from the crystal at rev-vdW-DF2's lattice (a = 2.711, c = 4.276 Å), and is 6.4 Å thick, with its lowest 50% of atoms held. In rev-vdW-DF2's tests of this slab with Cl, CO and an adatom, a finer k-mesh than the energies' moved an energy of adsorption by up to 0.01 eV (0.5%), a wider cell (where the site was the same) by 0.01 eV (0.6%), and more held layers by 0.07 eV (3.3%), where the percentages are of those energies' mean size.", "method": "Plane-wave PAW DFT in our DFT code. rev-vdW-DF2 made the structures and vibrations, from starts that learned potentials proposed, and r²SCAN+rVV10, optB88-vdW and RPBE are single points on those structures. optB88-vdW is close kin to rev-vdW-DF2, so their agreement shows little, and RPBE has no dispersion, so it binds large fragments too weakly. A star marks what is adsorbed. Each fragment is alone in its cell on a clean face, where a film that grows is crowded and rough. Energies are electronic, with no zero-point energy unless they say so. The slab is Ru64, with its lowest 32 atoms held, in a cell of 1.02 nm² by 25 Å, with a dipole correction. Its k-mesh is 2×2 shifted for structures and 3×3 shifted for energies, which are extrapolated from a Gaussian smearing of 0.2 eV. Each energy had a search for lower electronic states. rev-vdW-DF2's also tested for a magnet, and the other methods have spin only where it found one. Wavenumbers are with the slab held still, so by the reduced mass the stretch of a bond to one of its atoms is too low, by up to about half where that atom is much the lighter. Reactants and products are each at their lowest found, and apart, from runs that aren't among those timed here. Atoms count as bonded within 1.22 times the sum of their covalent radii plus 0.1 Å, and hollows of different stacking aren't told apart.", "search": "The learned potential PET-MAD began 18 scans and 40 guesses with the bonds half made, and refined the lowest, which it also tried at 24 other places. Another learned potential climbed from 32 copies of the lowest tops. DFT tried 4 of the lowest paths, and a lower one may exist. Moves between sites and conformers are taken to be faster than the step. One calculator jumped between all these structures, which is the likely cause of any warning on its trajectory's energy.", "known_errors": ["Against 15 barriers of small molecules on Ru, Rh, Ir and NiAl, derived from measurements (three are those of functionals that match molecular beams, one of them RPBE), the mean absolute error was 0.41 eV (46% of the mean size) in rev-vdW-DF2, 0.50 (55%) in r²SCAN+rVV10, 0.35 (39%) in optB88-vdW and 0.16 (18%) in RPBE. On average rev-vdW-DF2 put the 7 from the gas 0.56 eV (77%) too low, the 5 splittings on the surface 0.29 eV (31%) too low and the 3 recombinations 0.28 eV (22%) too high. In rev-vdW-DF2, 29 differences between them of over 0.2 eV (0.87 on average) were 58% off, and 86% had the right sign. So rev-vdW-DF2 missed our pass mark (0.2 eV and 25%, with differences under 50% off and 85% right in sign). RPBE met it. Trends between faces are barely tested. No measured case had a halogen, a precursor or a large ligand, or was on Mo or a silicide.", "A random 162 steps were searched again on PET-MAD alone, about three times as hard and from another seed. In rev-vdW-DF2 its top was over 0.1 eV lower (about 14% of a typical barrier) in 24, and that much higher in 11. Only 10 of the lower ones were converged saddles that lead to the products, and those were at most 0.5 eV lower.", "As a test of the program alone, VASP made r²SCAN+rVV10 single points on the same structures for 1099 steps of smaller fragments without spin. Its barriers differed from our DFT code's by a mean 0.004 eV (0.6% of their mean size), and by at most 0.03."], "outcome": "The top is a saddle that was converged on DFT's forces, with a negative curvature along its mode. DFT relaxations from its two sides gave the structures before and after it. Those could stop at 0.05 eV/Å, so either may be a shelf and no true minimum.", "top_above_the_reactants_eV": {"rev-vdW-DF2": 0.1, "r²SCAN+rVV10": 0.12, "optB88-vdW": 0.14, "RPBE": 0.43, "range": "0.33 eV, 167% of their mean size (0.04 eV without RPBE)"}, "reaction_energy_eV": {"rev-vdW-DF2": -0.34, "r²SCAN+rVV10": -0.36, "optB88-vdW": -0.29, "RPBE": -0.03, "range": "0.33 eV, 129% of their mean size (0.07 eV without RPBE)", "signs": "too near zero to tell"}, "rates": {"about": "By transition-state theory, at kT/h over the highest in free energy of the top and the two sides, with no tunnelling, diffusion or count of equivalent paths. Where two fragments meet, a constant is per site, and is to be multiplied by both coverages. The adsorbate's atoms vibrate harmonically on a rigid slab, with imaginary modes and those under 50 cm⁻¹ raised to that, which understates the entropy of what is loosely bound.", "°C": [200, 300, 400], "forward": {"rev-vdW-DF2_zero_point_change_to_the_top_eV": -0.12, "rev-vdW-DF2_prefactor_over_the_top_at_300_°C_per_s": "9.7e+10", "log10_rate_constant_per_s": {"rev-vdW-DF2": [11.2, 11.2, 11.1], "r²SCAN+rVV10": [11.1, 11.0, 11.0], "optB88-vdW": [10.9, 10.9, 10.9], "RPBE": [7.7, 8.3, 8.6], "range": [3.5, 2.9, 2.5], "range_without_RPBE": [0.3, 0.3, 0.2]}}, "backward": {"rev-vdW-DF2_zero_point_change_to_the_top_eV": -0.16, "rev-vdW-DF2_prefactor_over_the_top_at_300_°C_per_s": "5.8e+12", "log10_rate_constant_per_s": {"rev-vdW-DF2": [9.7, 10.3, 10.7], "r²SCAN+rVV10": [9.3, 10.0, 10.4], "optB88-vdW": [9.8, 10.4, 10.8], "RPBE": [9.5, 10.1, 10.5], "range": [0.5, 0.4, 0.4], "range_without_RPBE": [0.5, 0.4, 0.4]}}}, "in_rev-vdW-DF2": {"apart": {"Me-amd*": "N to 2 Ru; N to 1 Ru", "CH3OH*": "O to 1 Ru", "HMe-amd*": "N to 2 Ru; C to 1 Ru; N to 1 Ru", "CH3O*": "O to 3 Ru"}, "along_the_path": {"before": {"eV_against_the_top_on_the_structures_mesh": -0.07, "parting_O20–H21_Å": 1.01, "forming_N11–H21_Å": 1.7, "bonded": "N to 2 Ru; N to 1 Ru; O to 1 Ru"}, "top": {"eV_against_the_top_on_the_structures_mesh": 0.0, "parting_O20–H21_Å": 1.19, "forming_N11–H21_Å": 1.31, "bonded": "N to 2 Ru; C to 1 Ru; N to 1 Ru; O to 1 Ru"}, "after": {"eV_against_the_top_on_the_structures_mesh": -0.12, "parting_O20–H21_Å": 1.65, "forming_N11–H21_Å": 1.06, "bonded": "N to 2 Ru; C to 1 Ru; N to 1 Ru; O to 1 Ru"}}, "at_the_top": {"bonds_to_the_slab_Å": {"N5–Ru(s)": [2.13, 2.17], "C6–Ru(s)": [2.33], "N11–Ru(s)": [2.12], "O20–Ru(s)": [2.11]}, "own_bonds_Å": {"C1–N5": 1.47, "N5–C6": 1.4, "C6–C7": 1.51, "C6–N11": 1.41, "N11–C12": 1.47, "C16–O20": 1.42, "N11–H21": 1.31, "O20–H21": 1.19}, "bader_charge_e": -0.65, "bader_charges_e": {"C1": 0.3, "N5": -1.03, "C6": 0.66, "C7": 0.02, "N11": -1.05, "C12": 0.3, "C16": 0.49, "O20": -1.07}, "work_function_eV": {"clean": 5.3, "with_it": 3.8}, "d_band_centre_of_the_bonded_atoms_when_clean_eV": -1.46, "largest_move_of_a_slab_atom_Å": 0.17, "wavenumbers_cm-1": "755i 73 89 105 118 137 148 164 188 202 215 238 266 274 286 319 340 380 400 482 489 546 609 758 919 993 1010 1021 1063 1071 1084 1091 1118 1125 1134 1240 1278 1347 1366 1378 1390 1394 1407 1410 1415 1423 1427 1431 1437 1449 1525 2806 2841 2867 2892 2909 2923 2939 2969 2999 3004 3009 3046", "structure_Å": "C1 0.00 0.00 2.70; H2 0.54 0.82 2.18; H3 -0.55 0.47 3.54; H4 0.74 -0.71 3.10; N5 -0.97 -0.62 1.78; C6 -1.57 -1.81 2.20; C7 -0.90 -2.67 3.24; H8 -1.28 -3.70 3.19; H9 -1.10 -2.28 4.26; H10 0.18 -2.71 3.08; N11 -2.98 -1.83 2.11; C12 -3.70 -2.83 2.91; H13 -3.47 -3.87 2.60; H14 -3.47 -2.71 3.99; H15 -4.77 -2.66 2.76; C16 -4.05 1.32 3.01; H17 -3.14 1.85 2.70; H18 -4.89 2.03 3.00; H19 -3.92 0.93 4.03; O20 -4.35 0.23 2.14; H21 -3.60 -0.69 2.22; Ru(s) -1.73 0.41 0.03; Ru(s) -0.45 -1.90 0.16; Ru(s) -3.16 -1.97 0.00; Ru(s) -4.48 0.44 0.04"}}, "run_times": ["a search for a fragment's poses with the learned potential PET-MAD (79 atoms): 188 s on 16 vCPUs (AMD EPYC).", "a search for a step's saddles with the learned potential PET-MAD (85 atoms): 1,754 s on 16 vCPUs (AMD EPYC).", "rev-vdW-DF2 search for a saddle and its ends in our DFT code, with the learned potential PET-MAD choosing the steps, 2 runs (85 atoms): 470 to 863 s each on 16 vCPUs (AMD EPYC).", "rev-vdW-DF2 relaxation of a slab in our DFT code (64 atoms): 29 s on 16 vCPUs (AMD EPYC).", "rev-vdW-DF2 single point on a slab in our DFT code, with a search for lower electronic states, 3 runs (64 to 85 atoms): 18 to 430 s each on 16 vCPUs (AMD EPYC).", "r²SCAN+rVV10 single point on a slab in our DFT code, with a search for lower electronic states, 2 runs (64 to 85 atoms): 115 to 259 s each on 16 vCPUs (AMD EPYC).", "optB88-vdW single point on a slab in our DFT code, with a search for lower electronic states, 2 runs (64 to 85 atoms): 35 to 88 s each on 16 vCPUs (AMD EPYC).", "RPBE single point on a slab in our DFT code, with a search for lower electronic states, 2 runs (64 to 85 atoms): 31 to 80 s each on 16 vCPUs (AMD EPYC).", "searches for saddles and their ends with a learned potential, and not DFT (85 atoms): 13 s on one shared H100.", "rev-vdW-DF2 force constants of an adsorbate by finite differences in our DFT code, 4 runs (85 atoms): 722 to 936 s each on 16 vCPUs (AMD EPYC)."]}